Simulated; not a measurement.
{"title": "Self-diffusion of Mo in Mo₃Si, by Mo vacancies", "series": ["Guests in Mo₃Si, on the Mo site"], "method": "Plane-wave PAW DFT in our DFT code, in a neutral periodic cell of the ideal crystal, of fixed size, at 0 K, with no zero-point energy or spin–orbit coupling. The learned potential PET-MAD-S 1.6 proposed starting structures, and gives none of the values. r²SCAN relaxed them with quicker settings: a 2×2×2 k-mesh, a smearing of 0.2 eV, coarser grids, larger cores for a host's late metals, and plane waves that fade out around 390 eV. r²SCAN's energies are single points at those structures, on a 5×5×5 mesh (interpolated from a coarser one) with that cutoff at 450 eV and a search for lower electronic and magnetic states, and are extrapolated from a smearing of 0.1 eV to none. PBEsol, RPBE and optB86b-vdW gave single points on the coarse mesh, with spin only where r²SCAN has moments and with those structures stretched to each one's own lattice, and take r²SCAN's correction for the mesh.", "search": "The potential found 7 forms and tried 44 paths between them. r²SCAN then made 8 relaxations, screened the saddles that could matter by single points, and made 9 climbing-image elastic bands, from bent starts. No saddle's vibrations were calculated. The search allows one vacancy, within 4.6 Å of the guest, and at most one host atom on a wrong site, so it leaves out clusters of vacancies. This is diffusion through the perfect lattice, while in a real film grain boundaries are often much faster.", "definitions": "The guest is one marked atom of the host's. The migration barrier is the highest saddle of the lowest path found on which the guest can travel without end, over the defect's lowest form. The activation energy also has the cost of making the vacancy. A removed host atom goes to a reservoir at either of two limits. Each is where the host meets that pure element (body-centred cubic Mo; diamond-cubic Si) or, if that comes first, where the other element's vacancies cost nothing. Each method has its own limits, which are named as in r²SCAN. These are outer bounds, which ignore antisites, the host's other compounds and any that the guest would form. A relaxation volume is by how much the defect would swell a free crystal, and directions are on the conventional cell's three axes.", "known_errors": "Against measurements, the main method's activation energies with equilibrium vacancies, taken at a pure element's chemical potential or midway between the two and not at these records' narrower limits, were 51% off on average (2.25 eV, and at worst 101% too high, for Mo in MoSi₂) for 10 cases in TiC, ZrC, NbC, NiAl, MoSi₂, TiSi₂, CoSi₂ and TiN, and 9 were too high. That misses our mark for the values. The other functionals erred alike. The cell's size and the search's limits explain a part. The rest, which wasn't tested, is probably that real samples are off stoichiometry, and diffuse by clusters of defects or along boundaries. So diffusion in a real film may be many decades faster. The barrier wasn't checked apart from the other terms. In tests, a final mesh 1.6 times as dense moved 9 barriers by 0.01 eV on average (0.4% of their size, and 0.03 eV at most), and 21 vacancies' formation energies by 0.03 eV on average (1.4% of their size, and 0.13 eV at most). Cells of twice the size moved 14 barriers by 0.09 eV on average (3.0% of their size, and 0.39 eV at most), and 12 vacancies' formation energies by 0.07 eV on average (2.3% of their size, and 0.29 eV at most). VASP in our DFT code's place moved 7 barriers by 0.01 eV on average (0.3% of their size, and 0.02 eV at most), and 4 vacancies' formation energies by 0.01 eV on average (0.3% of their size, and 0.02 eV at most). The search can miss a lower path or form. Of 53 routes that a test searched again, twice as hard and with other potentials, 4 ended with a saddle or a resting form over 0.1 eV lower, and 2 with one that much higher, by up to 23% of the barrier. ", "doubts": ["Some of these results are doubtful; see the notes after them."], "host": {"name": "Mo₃Si", "structure": "Cr₃Si type (A15)", "space_group": "Pm-3n (223)", "r²SCAN lattice constants, Å": [4.884, 4.884, 4.884], "r²SCAN bulk modulus, GPa": 264, "supercell": "128 sites, at least 13.81 Å from their images", "formation energy, eV per atom": {"r²SCAN": -0.33, "PBEsol": -0.37, "RPBE": -0.31, "optB86b-vdW": -0.31}, "r²SCAN mean Bader charges, e": {"Mo": 0.21, "Si": -0.62}, "r²SCAN chemical potentials, in eV from the pure elements'": {"Mo-rich": {"Mo": 0.0, "Si": -1.32}, "Si-rich": {"Mo": -0.44, "Si": 0.0}}}, "values": {"migration barrier, eV": {"r²SCAN": 3.27, "PBEsol": 3.2, "RPBE": 2.98, "optB86b-vdW": 3.04}, "vacancy's formation energy, eV": {"against pure Mo": {"r²SCAN": 2.22, "PBEsol": 2.33, "RPBE": 2.03, "optB86b-vdW": 2.16}, "Mo-rich": {"r²SCAN": 2.22, "PBEsol": 2.33, "RPBE": 2.03, "optB86b-vdW": 2.16}, "Si-rich": {"r²SCAN": 1.78, "PBEsol": 1.83, "RPBE": 1.62, "optB86b-vdW": 1.75}}, "activation energy with equilibrium vacancies, eV": {"Mo-rich": {"r²SCAN": 5.49, "PBEsol": 5.53, "RPBE": 5.0, "optB86b-vdW": 5.2}, "Si-rich": {"r²SCAN": 5.05, "PBEsol": 5.03, "RPBE": 4.6, "optB86b-vdW": 4.79}}, "directions": "That barrier is for travel in all three dimensions.", "agreement": "r²SCAN, PBEsol, RPBE and optB86b-vdW put the migration barrier from 2.98 to 3.27 eV, a spread of 9% of r²SCAN's value."}, "rates": {"about": "Each is log₁₀ of a rate in s⁻¹, as ν exp(−E/kT) with that functional's energy. ν is 4.3 THz, the frequency in a sine-shaped well of the limiting hop's r²SCAN height, length and mass. That leaves out the entropy and the number of equivalent hops, which can add two or more decades, and an error of 0.1 eV is 0.75 decades at 400 °C.", "one vacancy's passages over the highest saddle": {"100 °C": {"r²SCAN": -31.5, "PBEsol": -30.6, "RPBE": -27.6, "optB86b-vdW": -28.4}, "400 °C": {"r²SCAN": -11.8, "PBEsol": -11.3, "RPBE": -9.6, "optB86b-vdW": -10.1}, "800 °C": {"r²SCAN": -2.7, "PBEsol": -2.4, "RPBE": -1.3, "optB86b-vdW": -1.7}}}, "the lowest form, in r²SCAN": {"form": "The guest is on a site of Mo, 0.18 Å from its centre. Empty site: Mo (2.3 Å from the guest).", "guest's nearest atoms' distances, Å": {"Mo": [2.51, 2.92, 2.92, 2.92, 2.92, 3.06, 3.06, 3.06, 3.06], "Si": [2.63, 2.63, 2.79, 2.79]}, "guest's Bader charge, e": 0.35, "guest's Bader volume, Å³": 16.0, "guest's moment, μB": 0.0, "relaxation volume, Å³": -5.9, "atoms around the guest (x y z from it, Å)": "Mo 2.51 0.00 0.00; Si -1.08 0.00 2.40; Si -1.08 0.00 -2.40; Si 1.39 -2.42 0.00; Si 1.39 2.42 0.00; Mo -1.03 -2.45 -1.22; Mo -1.03 2.45 1.22; Mo -1.03 2.45 -1.22; Mo -1.03 -2.45 1.22; Mo 1.38 1.22 -2.45; Mo 1.38 -1.22 -2.45; Mo 1.38 1.22 2.45; Mo 1.38 -1.22 2.45"}, "the highest saddle, in r²SCAN": {"on a hop in which": "an atom of Mo moves 3.01 Å", "that atom's nearest atoms' distances, Å": {"Si": [2.44, 2.44], "Mo": [2.46, 2.47, 2.53, 2.99, 3.0]}, "guest's nearest atoms' distances, Å": {"Mo": [2.47, 2.5, 2.89, 2.9, 3.01, 3.03, 3.03, 3.04, 3.06], "Si": [2.65, 2.73, 2.82, 2.84]}, "guest's Bader charge, e": 0.23, "guest's Bader volume, Å³": 15.5, "guest's moment, μB": 0.0, "relaxation volume, Å³": -2.1, "atoms around the guest (x y z from it, Å)": "Mo 1.92 0.82 1.31; Mo -2.50 0.01 0.08; Si 1.13 -2.39 0.09; Si -1.34 0.00 -2.38; Si 1.02 2.63 -0.06; Si -1.29 0.04 2.53; Mo 1.09 1.21 -2.39; Mo 1.08 -1.22 -2.40; Mo -1.32 -2.45 -1.14; Mo -1.35 2.45 -1.15; Mo -1.31 -2.40 1.31; Mo 1.10 -1.10 2.62; Mo -1.31 2.44 1.32"}, "path": {"about": "Energies here are r²SCAN's with the quicker settings, over form A, which is the lowest with the final ones. These hops can be repeated without end, and each round advances the guest by 2.44 Å along [1 0 0] on average.", "forms": {"A": {"energy, eV": 0.0, "form": "The guest is on a site of Mo, 0.18 Å from its centre. Empty site: Mo (2.3 Å from the guest)."}, "B": {"energy, eV": 0.0, "form": "The guest is on a site of Mo, 0.01 Å from its centre. Empty site: Mo (3.0 Å from the guest)."}, "C": {"energy, eV": 0.0, "form": "The guest is on a site of Mo, 0.02 Å from its centre. Empty site: Mo (4.6 Å from the guest)."}}, "hops": [{"from": "A", "to": "B", "in which": "an atom of Mo moves 3.01 Å", "top, eV": 3.26}, {"from": "B", "to": "C", "in which": "an atom of Mo moves 3.0 Å", "top, eV": 3.21}, {"from": "C", "to": "C", "in which": "an atom of Mo moves 3.0 Å", "top, eV": 3.21}, {"from": "C", "to": "B", "in which": "an atom of Mo moves 3.0 Å", "top, eV": 3.21}, {"from": "B", "to": "A", "in which": "an atom of Mo moves 3.01 Å", "top, eV": 3.26}, {"from": "A", "to": "A", "in which": "the guest moves 2.07 Å", "top, eV": 1.41}]}, "notes_on_the_results": {"doubts": ["A host atom's hop limits the path, and atoms can take wrong sites well under its top. Cycles with two host atoms on wrong sites weren't tried, so the barrier is an upper bound."]}, "run_times": ["r²SCAN relaxation of the perfect supercell, in our DFT code (128 atoms): 153 s on 16 vCPUs (Intel Xeon).", "r²SCAN single points at the full cutoff, on the fine mesh with a search for lower electronic states, and on the coarse mesh, in our DFT code, 8 runs (127 to 128 atoms): 40 to 59 s each on one H100.", "single points in PBEsol, RPBE, optB86b-vdW, in our DFT code, 3 runs (127 to 128 atoms): 12 to 39 s each on one H100.", "relaxations of a reference crystal or molecule in each functional, in our DFT code, 6 runs (1 to 8 atoms): 5 to 21 s each on 8 vCPUs (AMD EPYC).", "a search for forms and paths with the learned potential PET-MAD-S 1.6, which only proposes structures (127 atoms): 990 s on 8 vCPUs (AMD EPYC).", "a stretch of the search for the lowest path, which is many r²SCAN relaxations and elastic bands, in our DFT code (127 atoms): 202 s on one H100.", "a search for single sites' forms with the learned potential PET-MAD-S 1.6, which only proposes structures (127 atoms): 691 s on 4 vCPUs (AMD EPYC).", "r²SCAN relaxations of one site, in our DFT code (127 atoms): 131 s on 8 vCPUs (AMD EPYC)."]}